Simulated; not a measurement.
{"formula": "SrIr12B6", "space_group": "R-3m", "property": "plasma frequency and Fermi velocity", "method": {"name": "r²SCAN", "program": "The DFT code and BoltzTraP2 26.3.1", "known_error": "In our tests on 28 metals, its plasma frequencies missed the measured ones by 13% in the median and were mostly too high, most of all in the magnets Fe and FeSn, at 1.7 and 2.6 times the measured."}, "notes": ["BoltzTraP2 interpolated the bands from 1936 irreducible k-points. The sums over the Fermi surface are at 300 K, without spin–orbit coupling. The plasma frequency is Drude's, unscreened. All electrons are taken to have one mean free path λ, which isn't calculated. Correlations that make electrons heavier are left out."], "values": {"plasma_frequency_eV": 2.86, "rms_fermi_velocity_1e5_m_per_s": 2.48, "resistivity_times_mean_free_path_1e-16_ohm_m2": 16.5, "lowest_plasma_frequency_eV": 2.73, "highest_plasma_frequency_eV": 3.11, "resistivity_times_mean_free_path_along_best_axis_1e-16_ohm_m2": 16.4, "resistivity_times_mean_free_path_along_worst_axis_1e-16_ohm_m2": 16.6}, "structure": {"cell": {"a": 10.221, "c": 8.201}, "sites": [["Sr", "3a", 0, 0, 0], ["Ir", "18g", 0.3649, 0, 0.5], ["Ir", "18h", 0.0882, 0.9118, 0.3614], ["B", "18h", 0.1454, 0.8546, 0.6262]], "relaxed_in": "r²SCAN", "starting_structure": "a calculated one from the Alexandria database"}, "ground_state": {"method": "r²SCAN", "program": "dft", "energy_above_hull_meV_per_atom": 45, "magnetic_order": "none"}, "notes_on_the_results": {"notes": ["The plasma frequency is 2.73 eV in the ab plane and 3.11 along c, with a root mean square of 2.86. On their own k-mesh, these sums have 0.66 states per eV and atom at the Fermi level.", "The resistivity times λ is 16.4 × 10⁻¹⁶ Ω m² in the ab plane and 16.6 along c, with a harmonic mean of 16.5."]}, "run_times": {"this_property": ["r²SCAN single point with band energies, 11 runs (19 atoms, 176 k-points): from 11 s (bands at 44 k-points) to 3.5 min (bands at 320 k-points) on 16 vCPUs (Intel Xeon), summing to 15 min.", "BoltzTraP2, band interpolation and Boltzmann transport, 5 runs (19 atoms): from 3 s (11 bands, 44 irreducible k-points) to 24 s (12 bands, 1,936 irreducible k-points) on 4 vCPUs (AMD EPYC), summing to 41 s.", "Together these used 4.2 vCPU-hours."]}}